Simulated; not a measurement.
{"formula": "Ba6AsP2N", "space_group": "P2_1/c", "property": "electric field gradients and quadrupole couplings", "method": {"name": "r²SCAN+rVV10", "program": "dft", "known_error": "In our tests on 74 crystals, 83 quadrupole couplings of various elements lay typically 10% from the measured ones, and within 25% four times in five, though small ones can be far off."}, "notes": ["The gradients are for atoms at rest. Vzz is the tensor's principal value of largest size. A coupling is the size of eQVzz/h, for the isotope's tabulated quadrupole moment Q (Stone, IAEA, INDC(NDS)-0833, 2021). A site's number counts its element's sites in the structure's order."], "caution": "The crystal's structure or ground state is in some doubt; see the notes after the results.", "values": {"sites": {"Ba1": {"Vzz_1e21_V_per_m2": 18.0, "asymmetry": 0.46, "isotope": "137Ba", "quadrupole_coupling_size_MHz": 103, "highest_NQR_line_MHz": 53.1}, "Ba2": {"Vzz_1e21_V_per_m2": -19.8, "asymmetry": 0.37, "isotope": "137Ba", "quadrupole_coupling_size_MHz": 113, "highest_NQR_line_MHz": 57.6}, "Ba3": {"Vzz_1e21_V_per_m2": -18.1, "asymmetry": 0.25, "isotope": "137Ba", "quadrupole_coupling_size_MHz": 103, "highest_NQR_line_MHz": 52.2}, "As": {"Vzz_1e21_V_per_m2": 6.37, "asymmetry": 0.19, "Vzz_axis": "at 62° to its shortest bond (to Ba)", "isotope": "75As", "quadrupole_coupling_size_MHz": 47.9, "highest_NQR_line_MHz": 24.1}, "P": {"Vzz_1e21_V_per_m2": -1.87, "asymmetry": 0.43}, "N": {"Vzz_1e21_V_per_m2": 1.34, "asymmetry": 0.72, "isotope": "14N", "quadrupole_coupling_size_MHz": 0.66, "highest_NQR_line_MHz": 0.613}}}, "structure": {"cell": {"a": 7.65, "b": 8.227, "c": 13.309, "beta": 124.54}, "sites": [["Ba", "4e", 0.1355, 0.067, 0.2702], ["Ba", "4e", 0.2723, 0.6701, 0.0636], ["Ba", "4e", 0.4055, 0.2031, 0.072], ["As", "2a", 0, 0, 0], ["P", "4e", 0.2778, 0.0778, 0.7503], ["N", "2d", 0.5, 0, 0.5]], "relaxed_in": "r²SCAN+rVV10", "starting_structure": "a calculated one from the Alexandria database"}, "ground_state": {"method": "r²SCAN+rVV10", "program": "dft", "energy_above_hull_meV_per_atom": 80, "magnetic_order": "none"}, "notes_on_the_results": {"notes": ["By Löwdin's projections, As's p orbital along the axis of Vzz holds 1.30 electrons, and the two across it 1.35 each on average. These counts move charge from anions to cations, so they compare only between sites with like neighbours, and to about 0.03 electron. In our tests an imbalance of under 0.2 electron followed the gradient poorly.", "The remaining notes are on the crystal's structure and ground state.", "At its size, the gap in r²SCAN+rVV10 is typically 20 to 40% too narrow, by our tests, and can be under half the real one."]}, "run_times": {"this_property": ["r²SCAN+rVV10 single point with electric field gradients (20 atoms, 60 k-points): 21 s on 16 vCPUs (AMD EPYC).", "r²SCAN+rVV10 single point (20 atoms, 60 k-points): 25 s on 16 vCPUs (AMD EPYC).", "Together these used 12 vCPU-minutes."]}}